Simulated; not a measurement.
{"formula": "Ba3SnO4", "space_group": "Pmn2_1", "property": "band gap", "method": {"name": "HSE06, without phonons or spin–orbit coupling, but for the values that name the coupling", "program": "dft", "known_error": "In our tests on 31 oxides and halides of Zn, Cd, Ga, In, Ge, Sn or Sb, HSE06's gap was nearly always narrower than the measured one, by 0.55 eV on average."}, "notes": ["The change that spin–orbit coupling makes to the gap is from HSE06 made self-consistent with it.", "Coordinates of k are in the reciprocal axes of the conventional cell."], "caution": "The crystal's structure or ground state is in some doubt; see the notes after the results.", "structure": {"cell": {"a": 10.451, "b": 5.561, "c": 5.574}, "sites": [["Ba", "2a", 0, 0.2431, 0], ["Ba", "4b", 0.2506, 0.7486, 0.0081], ["Sn", "2a", 0, 0.7514, 0.5087], ["O", "2a", 0, 0.1163, 0.4806], ["O", "2a", 0, 0.7357, 0.8742], ["O", "4b", 0.2491, 0.2394, 0.022]], "relaxed_in": "r²SCAN", "starting_structure": "a calculated one from the Alexandria database"}, "values": {"band_gap_eV": 2.89, "gap_type": "indirect", "valence_top_at": "zone-boundary point k = (0.5, 0.5, 0.5)", "conduction_bottom_at": "Γ", "least_direct_gap_eV": 3.57, "least_direct_gap_at": "zone-boundary point k = (0.5, 0.5, 0.5)", "band_gap_with_spin_orbit_eV": 2.9, "least_direct_gap_with_spin_orbit_eV": 3.54}, "ground_state": {"method": "r²SCAN", "program": "dft", "energy_above_hull_meV_per_atom": 74, "band_gap_eV": 2.3, "band_gap_with_spin_orbit_eV": 2.31, "magnetic_order": "none"}, "notes_on_the_results": {"notes": ["The remaining notes are on the crystal's structure and ground state.", "The crystal's relaxation moved far from the starting structure."]}, "run_times": {"this_property": ["HSE06 single point with band energies, 2 runs (16 atoms, bands at 1 k-point): 13 s (18 k-points) and 23 s (32 k-points) on 16 vCPUs.", "HSE06+SOC single point with band energies (16 atoms, 18 k-points, bands at 1 k-point): 89 s on 32 vCPUs (AMD EPYC).", "Together these used 57 vCPU-minutes."]}}